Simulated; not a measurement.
{"formula": "Sr3PtSb2", "space_group": "Pnma", "property": "refractive index and optical absorption", "method": {"name": "r²SCAN+rVV10 by independent particles, moved to HSE06's gap, without excitons, local fields, phonons or spin–orbit coupling", "program": "dft"}, "notes": ["Coordinates of k are in the reciprocal axes of the conventional cell.", "The remaining notes are on the crystal's structure and ground state.", "The ground state's band edges weren't searched for again with spin–orbit coupling, so its gap with that may be too wide. The ground state's two gaps alone don't show whether spin–orbit coupling has inverted the bands.", "Without spin–orbit coupling, a narrow gap in r²SCAN+rVV10 of a compound of Sb, Te, Hg or Tl can be too wide as well as too narrow."], "caution": "Some of these results are doubtful; see the notes after them.", "values": {"refractive_index_at_589_nm": null, "onset_of_direct_absorption_at_1_per_μm_eV": null}, "structure": {"cell": {"a": 12.806, "b": 4.7, "c": 12.503}, "sites": [["Sr", "4c", 0.0559, 0.25, 0.1227], ["Sr", "4c", 0.2248, 0.25, 0.8003], ["Sr", "4c", 0.3843, 0.25, 0.0496], ["Pt", "4c", 0.1226, 0.25, 0.3645], ["Sb", "4c", 0.301, 0.25, 0.4931], ["Sb", "4c", 0.4838, 0.25, 0.8077]], "relaxed_in": "r²SCAN+rVV10", "starting_structure": "a calculated one from the Alexandria database"}, "ground_state": {"method": "r²SCAN+rVV10", "program": "dft", "energy_above_hull_meV_per_atom": 14, "magnetic_order": "none"}, "notes_on_the_results": {"notes": ["The unshifted direct gap is under 0.15 eV. The dipoles grow as one over that gap, and a shift doesn't shrink them, so the absorption near the edge can be far too high. So none of the figures in these notes is given as a value.", "Optical spectrum by independent particles, in the DFT code with r²SCAN+rVV10, without excitons, local fields, phonons or spin–orbit coupling. Every transition is moved up by 0.28 eV, which makes the least direct gap 0.41 eV, as in HSE06. The band gap in HSE06 is 0.37 eV, and without phonons nothing is absorbed between the two.", "The transition across r²SCAN+rVV10's least direct gap, at a point near k = (0.27, 0, 0), is forbidden or nearly so: its Kane energy 2|p|²/m is under 0.01 eV. The first one at that point whose mean Kane energy is 1 eV or more lies 1.24 eV higher.", "Averaged over polarisations, absorption reaches 1 per μm (10⁴ cm⁻¹) at 0.52 eV, which is 0.15 eV above the band gap of 0.37 eV, and 10 per μm at 1.40 eV. At 589 nm (2.10 eV) it is 22 per μm.", "Some polarisation reaches 1 per μm at 0.46 eV, and at 0.97 eV all of them do, a spread of 0.52 eV. By axis, it is first reached at 0.86 eV along a, 0.46 eV along b and 0.97 eV along c.", "Up to 7 eV, the mean ε₂, smoothed by 0.1 eV, has a peak of 15 at 2.5 eV.", "With the ions held, the mean permittivity is 13.11 in the static limit, for a long-wave index of 3.62 and a birefringence of 0.563. At 589 nm the mean refractive index is 3.84 (3.93 along a, 3.52 along b and 4.06 along c), with a birefringence of 0.538. That photon's energy lies above the direct gap, so the index there is the real part of a complex one, and can change fast with the wavelength. The mean index doesn't rise from 656 nm to 486, where it is 3.84 and 3.59, so it has no Abbe number.", "Sunlight (AM1.5G) offers 67.3 mA/cm² above the band gap of 0.37 eV, of which a film 500 nm thick on a mirror, with no reflection at its front, absorbs 64.3. With only the radiative loss of a perfect absorber with that gap, the film's efficiency would be 7.9%.", "The shift exceeds the gap that it corrects, so the strength of the absorption near the edge is uncertain. If p, d or f levels of Pt and Sb form a band edge, spin–orbit coupling mixes them, which can brighten a weak or forbidden transition, though not one that parity forbids, and can shrink the spread between polarisations."], "on_the_method": {"known_error": "Our tests don't cover a spectrum that fails its checks."}}, "run_times": {"this_property": ["HSE06 single point with band energies, 3 runs (24 atoms, 12 k-points): from 37 s (bands at 6 k-points) to 48 s (bands at 7 k-points) on 32 vCPUs (Intel Xeon), summing to 2.1 min.", "r²SCAN+rVV10 single point with independent-particle optics (24 atoms, 90 k-points, 45-point k-mesh for the optics, 367 bands, k·p interpolation between the k-points): 72 s on 16 vCPUs (AMD EPYC).", "r²SCAN+rVV10 single point with independent-particle optics (24 atoms, 90 k-points, 1 k-point for the optics, 112 empty bands): 40 s on 16 vCPUs (AMD EPYC).", "Together these used 96 vCPU-minutes."]}}